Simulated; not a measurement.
{"material": "amorphous SiO₂/largely crystalline HfO₂ with an oxide layer of 50% La and 50% Y", "family": "dipole layers between amorphous silica and largely crystalline hafnia", "design": {"dopant": "Y", "codopant": "La", "share": 50}, "added_cations_1e14_per_cm2": {"La": 3.63, "Y": 3.63}, "method": "Learned potentials made this structure. NEP89 quenched the two films, and PET-MAD relaxed them, and then, with every mass set to 25 u, melted the middle of the stack at 5000 K, held it at 3200 K for 4.5 ps, cooled it to 1400 K in 9 ps and then to 100 K, and relaxed it. r²SCAN at 500 eV (PAW, Γ point, dipole correction) then relaxed it for up to 12 steps, towards 0.12 eV/Å. Atoms tagged 0 stayed where the potentials put them, and those tagged 2 moved as one body. The undoped stacks' and crystalline oxides' values were calculated beforehand in the DFT code, with the same PAW files. A threshold shift is the vacuum step of a blank, which is the same stack with a layer of HfO₂, less this stack's.", "check_against_measurements": "This method missed its check: for six elements, differences between mean shifts were 0.32 V off, where 0.25 was allowed and predicting no change gives 0.44. That supports a large change's direction, and not its size. The other quantities are unchecked. Measured with Y alone, in other stacks: −0.14 V for 0.1 nm of its oxide, and −0.22 V for 0.7 nm (Zheng et al., IEEE Transactions on Electron Devices, 2022).", "limits": "There is no silicon channel, gate metal or fixed charge, and the layer was put at the interface by hand. The potentials have no explicit long-range electrostatics. PET-MAD's energies favour large dipoles more than r²SCAN's do, so it probably exaggerates differences between layers. The slab's free faces can set its gap. The melt's height is fixed by an assumed volume for each oxide, which the added thickness mostly repeats.", "note": "This is one small glass. Its step scatters from glass to glass by 0.6 to 1.2 V, depending on the layer, so only the mean of many is a prediction. A state's shares are as the DFT code divides it among the atoms, and another division would give other shares.", "zero_of_the_shifts": "The blank only adds HfO₂ to HfO₂, which should shift nothing, yet its vacuum step lies 0.26 ± 0.05 V from that of the stack with no layer, for an unknown cause. So the zero of these shifts is unsure by about that much, and those from the blank were mostly more negative than the measured ones.", "threshold_shift_of_all_cells_V": {"mean": -0.47, "standard_error": 0.073, "cells": 127, "mean_from_the_stack_with_no_layer": -0.209}, "r2SCAN": {"vacuum_step_hafnia_less_silica_eV": -2.082, "slab_gap_eV": 3.909, "highest_filled_state_shares": {"O": 0.95, "Si": 0.03, "Hf": 0.0, "Y": 0.02, "La": 0.0}, "lowest_empty_state_shares": {"O": 0.4, "Si": 0.0, "Hf": 0.6, "Y": 0.0, "La": 0.0}, "threshold_shift_V": 0.713, "largest_force_left_eV_per_angstrom": 0.074, "dopants": {"La": {"effective_coordination_number": 5.75, "oxygen_bond_angstrom": 2.447, "share_of_its_oxygens_on_Si": 0.39, "share_of_its_oxygens_on_Hf": 0.74}, "Y": {"effective_coordination_number": 5.02, "oxygen_bond_angstrom": 2.254, "share_of_its_oxygens_on_Si": 0.53, "share_of_its_oxygens_on_Hf": 0.42}}, "Si_O_Si_bridges": 40, "oxygens_on_one_Si": 16, "O_O_bonds": 0}, "structure_from_the_learned_potentials": {"cell_angstrom": [10.5, 10.5, 29.0], "elements": "O O Si O O O O Si Si O O Si O O O Si O O Si Si Si O O Si O O O Si O O Si Si O O O O O Si Si O O O Si Si O O Si O O Si O O O O O O O O O Si O Si Si O O O O Si Si O O Si Hf O O O Hf Hf O O O Hf O Hf O Hf Hf O O Hf Hf O O O O Hf O O O O Hf Hf O Hf Hf O O O O O O O O O Hf Hf Hf Hf O O O O O Hf O O Hf O O O O Hf O O O Hf Hf O O O Hf O O O Y O O O O Y La Y O O La O La Y O O O O O La", "tags": "10001011101011000110110111110011001110110101000100010101111001010000100011221212111121222222212221121212211211221112122212211111111212221122122111111111111111111111", "positions_angstrom": [[9.806, 2.623, 10.532], [0.514, 7.755, 7.854], [7.578, 5.099, 5.892], [5.448, 2.96, 7.246], [0.1, 0.226, 11.055], [6.96, 9.418, 5.675], [1.807, 6.356, 12.03], [10.141, 3.144, 12.07], [2.605, 0.584, 9.225], [1.35, 4.02, 5.308], [1.682, 9.308, 12.841], [0.034, 3.964, 6.292], [1.302, 1.524, 9.206], [4.266, 9.346, 12.576], [3.249, 5.728, 5.538], [6.077, 6.374, 8.146], [7.47, 6.648, 5.318], [9.807, 6.211, 9.565], [10.333, 1.26, 9.822], [3.808, 7.034, 6.302], [5.344, 4.895, 10.502], [6.485, 1.476, 10.353], [5.039, 7.69, 5.473], [7.949, 9.399, 12.006], [4.024, 5.546, 11.218], [7.814, 9.721, 10.408], [3.017, 0.111, 10.705], [4.285, 1.848, 14.459], [6.71, 7.757, 7.579], [0.316, 5.029, 7.484], [6.57, 0.064, 9.636], [3.074, 9.552, 13.687], [4.504, 6.445, 7.676], [2.979, 3.756, 7.379], [8.92, 2.568, 13.014], [3.083, 0.672, 14.107], [9.857, 4.726, 12.236], [4.164, 3.02, 8.203], [2.699, 6.518, 10.728], [7.269, 7.912, 12.314], [4.05, 3.232, 5.055], [1.986, 6.075, 9.324], [5.555, 2.891, 5.64], [0.287, 10.054, 12.529], [9.461, 0.794, 8.486], [3.743, 1.508, 8.612], [9.966, 0.881, 6.956], [5.316, 9.584, 10.033], [0.534, 10.145, 6.644], [2.902, 4.169, 5.788], [2.411, 9.718, 8.383], [6.164, 6.142, 9.736], [6.595, 4.036, 5.128], [6.569, 4.374, 11.403], [0.008, 2.388, 6.68], [7.411, 0.088, 12.953], [5.752, 5.916, 16.905], [3.158, 2.901, 15.024], [3.36, 7.97, 10.49], [0.559, 6.25, 8.495], [9.084, 4.483, 5.726], [4.02, 9.354, 10.964], [1.488, 8.949, 7.298], [4.664, 3.847, 9.494], [8.576, 0.774, 6.146], [6.12, 1.372, 5.465], [6.996, 5.216, 7.427], [7.029, 0.372, 6.401], [7.072, 7.228, 13.863], [2.605, 8.134, 6.412], [6.599, 0.377, 8.025], [6.583, 7.89, 5.955], [1.523, 2.221, 18.373], [7.802, 5.816, 13.61], [6.336, 5.6, 23.937], [1.417, 0.352, 22.131], [3.907, 4.038, 19.775], [2.528, 9.099, 22.413], [8.069, 4.034, 18.115], [9.194, 3.851, 21.932], [4.855, 2.53, 13.124], [3.698, 7.334, 19.776], [5.051, 8.873, 19.822], [9.226, 3.695, 19.699], [3.894, 2.102, 23.901], [4.465, 7.288, 15.96], [10.442, 0.349, 23.518], [3.947, 0.353, 21.937], [9.142, 2.102, 23.892], [2.531, 2.102, 22.421], [7.778, 5.6, 22.409], [9.141, 5.605, 23.888], [6.338, 9.095, 23.937], [2.885, 3.708, 18.085], [1.085, 2.1, 23.945], [5.193, 0.347, 23.522], [3.944, 3.849, 21.937], [2.582, 9.038, 20.278], [2.644, 5.613, 20.285], [6.663, 3.848, 22.13], [9.029, 7.576, 16.551], [5.191, 7.347, 23.515], [7.883, 8.158, 14.967], [5.192, 3.848, 23.523], [7.78, 2.099, 22.414], [5.621, 3.669, 18.89], [5.163, 5.937, 19.806], [1.414, 3.85, 22.131], [9.749, 5.936, 15.914], [10.208, 9.115, 16.38], [9.192, 7.349, 21.926], [6.664, 0.349, 22.127], [0.126, 0.534, 13.839], [8.025, 0.159, 17.982], [1.332, 2.065, 14.7], [10.439, 3.85, 23.52], [6.456, 9.349, 18.488], [2.528, 5.602, 22.415], [1.084, 5.603, 23.939], [9.196, 0.354, 21.93], [10.445, 7.085, 18.266], [3.942, 7.348, 21.931], [6.337, 2.096, 23.941], [3.826, 0.183, 19.807], [7.995, 2.105, 20.27], [8.222, 2.423, 15.635], [9.056, 0.371, 19.775], [5.444, 0.636, 18.76], [5.4, 1.388, 15.491], [0.839, 1.652, 16.586], [0.357, 4.015, 18.644], [10.439, 7.35, 23.512], [7.781, 7.479, 18.252], [1.411, 7.35, 22.12], [3.894, 9.098, 23.887], [7.778, 9.099, 22.407], [6.65, 5.452, 18.54], [2.481, 0.364, 18.332], [6.662, 7.349, 22.12], [1.086, 9.097, 23.937], [9.217, 7.555, 19.79], [9.143, 9.101, 23.882], [3.892, 5.603, 23.892], [8.302, 5.619, 20.192], [9.043, 4.27, 14.635], [2.96, 7.435, 17.868], [1.125, 2.791, 12.644], [5.56, 8.745, 16.921], [3.027, 5.916, 15.424], [1.306, 9.027, 17.937], [6.564, 2.206, 17.332], [6.799, 2.238, 12.237], [0.724, 3.949, 14.98], [3.238, 8.701, 15.016], [2.7, 4.847, 13.44], [2.981, 2.14, 20.224], [1.399, 5.405, 17.013], [8.443, 5.938, 11.196], [5.533, 7.111, 14.273], [9.491, 9.052, 12.516], [10.467, 1.758, 19.592], [7.872, 9.115, 20.272], [10.336, 9.301, 19.569], [8.633, 0.295, 15.098]]}, "structure_after_r2SCAN": {"cell_angstrom": [10.5, 10.5, 29.0], "elements": "O O Si O O O O Si Si O O Si O O O Si O O Si Si Si O O Si O O O Si O O Si Si O O O O O Si Si O O O Si Si O O Si O O Si O O O O O O O O O Si O Si Si O O O O Si Si O O Si Hf O O O Hf Hf O O O Hf O Hf O Hf Hf O O Hf Hf O O O O Hf O O O O Hf Hf O Hf Hf O O O O O O O O O Hf Hf Hf Hf O O O O O Hf O O Hf O O O O Hf O O O Hf Hf O O O Hf O O O Y O O O O Y La Y O O La O La Y O O O O O La", "tags": "10001011101011000110110111110011001110110101000100010101111001010000100011221212111121222222212221121212211211221112122212211111111212221122122111111111111111111111", "positions_angstrom": [[9.711, 2.665, 10.421], [0.514, 7.755, 7.854], [7.578, 5.099, 5.892], [5.448, 2.96, 7.246], [-0.081, 0.222, 10.994], [6.96, 9.418, 5.675], [1.725, 6.274, 11.94], [9.922, 3.124, 11.979], [2.579, 0.603, 9.206], [1.35, 4.02, 5.308], [1.444, 9.184, 12.583], [0.034, 3.964, 6.292], [1.283, 1.549, 9.234], [4.106, 9.3, 12.501], [3.249, 5.728, 5.538], [6.077, 6.374, 8.146], [7.47, 6.648, 5.318], [9.805, 6.226, 9.559], [10.291, 1.289, 9.793], [3.808, 7.034, 6.302], [5.31, 4.881, 10.501], [6.289, 1.434, 10.392], [5.039, 7.69, 5.473], [7.752, 9.365, 11.882], [3.99, 5.557, 11.177], [7.715, 9.724, 10.3], [2.972, 0.12, 10.685], [3.902, 1.743, 14.215], [6.71, 7.757, 7.579], [0.316, 5.029, 7.484], [6.458, 0.064, 9.607], [2.79, 9.484, 13.456], [4.504, 6.445, 7.676], [2.979, 3.756, 7.379], [8.717, 2.497, 12.893], [2.722, 0.603, 13.831], [9.644, 4.7, 12.199], [4.164, 3.02, 8.203], [2.659, 6.485, 10.677], [6.944, 7.944, 12.115], [4.05, 3.232, 5.055], [1.989, 6.019, 9.27], [5.555, 2.891, 5.64], [0.042, 9.943, 12.403], [9.461, 0.794, 8.486], [3.743, 1.508, 8.612], [9.966, 0.881, 6.956], [5.225, 9.534, 9.946], [0.534, 10.145, 6.644], [2.902, 4.169, 5.788], [2.411, 9.718, 8.383], [6.17, 6.108, 9.735], [6.595, 4.036, 5.128], [6.485, 4.305, 11.414], [0.008, 2.388, 6.68], [7.246, 0.056, 12.834], [5.352, 5.828, 16.511], [2.824, 2.703, 15.005], [3.262, 7.948, 10.411], [0.559, 6.25, 8.495], [9.084, 4.483, 5.726], [3.933, 9.323, 10.881], [1.488, 8.949, 7.298], [4.636, 3.847, 9.488], [8.576, 0.774, 6.146], [6.12, 1.372, 5.465], [6.996, 5.216, 7.427], [7.029, 0.372, 6.401], [6.671, 7.235, 13.616], [2.605, 8.134, 6.412], [6.599, 0.377, 8.025], [6.583, 7.89, 5.955], [0.821, 2.28, 18.072], [7.525, 5.889, 13.429], [5.571, 5.684, 23.612], [0.652, 0.436, 21.806], [3.222, 4.111, 19.457], [1.763, 9.183, 22.088], [7.444, 4.076, 17.821], [8.428, 3.935, 21.608], [4.406, 2.631, 12.962], [3.023, 7.414, 19.463], [4.352, 8.98, 19.538], [8.569, 3.749, 19.399], [3.128, 2.186, 23.577], [4.054, 7.193, 15.593], [9.676, 0.433, 23.194], [3.182, 0.437, 21.612], [8.377, 2.186, 23.568], [1.766, 2.186, 22.097], [7.013, 5.684, 22.085], [8.376, 5.689, 23.564], [5.572, 9.179, 23.613], [2.232, 3.724, 17.779], [0.32, 2.184, 23.62], [4.427, 0.431, 23.197], [3.179, 3.933, 21.613], [1.863, 9.123, 19.95], [1.946, 5.686, 19.964], [5.898, 3.932, 21.806], [8.466, 7.561, 16.318], [4.426, 7.431, 23.191], [7.328, 8.202, 14.778], [4.426, 3.932, 23.198], [7.014, 2.183, 22.09], [4.958, 3.732, 18.613], [4.462, 6.02, 19.419], [0.649, 3.934, 21.807], [9.304, 5.987, 15.669], [9.6, 9.131, 16.199], [8.426, 7.433, 21.601], [5.899, 0.433, 21.803], [-0.142, 0.39, 13.719], [7.349, 0.258, 17.648], [0.969, 1.996, 14.551], [9.674, 3.934, 23.196], [5.771, 9.428, 18.199], [1.763, 5.686, 22.091], [0.318, 5.687, 23.614], [8.43, 0.438, 21.606], [9.796, 7.128, 18.066], [3.177, 7.432, 21.607], [5.571, 2.18, 23.617], [3.146, 0.27, 19.484], [7.277, 2.187, 19.952], [7.614, 2.54, 15.332], [8.333, 0.456, 19.463], [4.744, 0.706, 18.395], [5.112, 1.185, 15.076], [0.112, 1.568, 16.322], [-0.299, 4.06, 18.333], [9.674, 7.434, 23.188], [7.138, 7.544, 17.961], [0.645, 7.434, 21.796], [3.129, 9.182, 23.563], [7.013, 9.183, 22.083], [6.027, 5.486, 18.264], [1.827, 0.441, 18.018], [5.897, 7.433, 21.795], [0.32, 9.181, 23.613], [8.514, 7.634, 19.497], [8.378, 9.185, 23.558], [3.127, 5.687, 23.568], [7.582, 5.681, 19.894], [8.688, 4.281, 14.439], [2.242, 7.478, 17.614], [0.9, 2.734, 12.555], [4.899, 8.63, 16.733], [2.649, 5.802, 15.227], [0.656, 9.083, 17.762], [5.917, 2.301, 16.991], [6.502, 2.196, 12.289], [0.354, 3.871, 14.874], [2.842, 8.634, 14.783], [2.537, 4.668, 13.266], [2.241, 2.217, 19.917], [0.88, 5.502, 16.765], [8.365, 6.0, 11.109], [5.112, 6.992, 13.92], [9.276, 8.903, 12.33], [9.758, 1.825, 19.286], [7.129, 9.214, 19.956], [9.603, 9.387, 19.317], [8.294, 0.389, 15.012]]}, "run_times": ["melt and quench of 2 cells with the learned potential PET-MAD, 64 runs (164 atoms): 2,555 to 6,030 s each on 4 vCPUs (AMD EPYC, Intel Xeon).", "r²SCAN relaxation, 128 runs (164 atoms): 91 to 1,056 s each on 16 vCPUs (AMD EPYC, Intel Xeon).", "HSE06 single point, 4 runs (164 atoms): 394 to 1,043 s each on 16 vCPUs (AMD EPYC, Intel Xeon)."]}